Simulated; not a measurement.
{"formula": "C24H12Cl4N4O2S8", "space_group": "P-1", "property": "plasma frequency and Fermi velocity", "method": {"name": "r²SCAN+rVV10", "program": "The DFT code and BoltzTraP2 26.3.1", "known_error": "In our tests on 28 metals, its plasma frequencies missed the measured ones by 13% in the median and were mostly too high, most of all in the magnets Fe and FeSn, at 1.7 and 2.6 times the measured."}, "notes": ["BoltzTraP2 interpolated the bands from 3748 irreducible k-points. The sums over the Fermi surface are at 300 K, without spin–orbit coupling. The plasma frequency is Drude's, unscreened. All electrons are taken to have one mean free path λ, which isn't calculated. Correlations that make electrons heavier are left out."], "caution": "Some of these results are doubtful; see the notes after them.", "values": {"plasma_frequency_eV": 1.02, "rms_fermi_velocity_1e5_m_per_s": 2.32, "resistivity_times_mean_free_path_1e-16_ohm_m2": 118, "lowest_plasma_frequency_eV": 0.05, "highest_plasma_frequency_eV": 1.74, "resistivity_times_mean_free_path_along_best_axis_1e-16_ohm_m2": 41.4, "resistivity_times_mean_free_path_along_worst_axis_1e-16_ohm_m2": null}, "structure": {"cell": {"a": 3.66, "b": 12.116, "c": 15.585, "alpha": 94.49, "beta": 95.04, "gamma": 98.54}, "sites": [["C", "2i", 0.0239, 0.1149, 0.2844], ["C", "2i", 0.0905, 0.0374, 0.6549], ["C", "2i", 0.1364, 0.1909, 0.222], ["C", "2i", 0.1569, 0.9521, 0.5974], ["C", "2i", 0.1857, 0.3043, 0.23], ["C", "2i", 0.3069, 0.6978, 0.1478], ["C", "2i", 0.3335, 0.5752, 0.5573], ["C", "2i", 0.3508, 0.2508, 0.0779], ["C", "2i", 0.3646, 0.8102, 0.1542], ["C", "2i", 0.4015, 0.466, 0.5796], ["C", "2i", 0.4493, 0.6057, 0.475], ["C", "2i", 0.4683, 0.2508, 0.9966], ["H", "2i", 0.1198, 0.7764, 0.6132], ["H", "2i", 0.1321, 0.355, 0.2867], ["H", "2i", 0.1193, 0.126, 0.6471], ["H", "2i", 0.2088, 0.6475, 0.198], ["H", "2i", 0.2493, 0.9517, 0.5337], ["H", "2i", 0.3127, 0.8658, 0.2083], ["O", "2i", 0.1802, 0.6379, 0.606], ["N", "2i", 0.0212, 0.0049, 0.2715], ["N", "2i", 0.083, 0.8558, 0.6367], ["S", "2i", 0.2175, 0.1262, 0.1229], ["S", "2i", 0.3274, 0.3719, 0.1431], ["S", "2i", 0.3894, 0.6281, 0.0519], ["S", "2i", 0.4834, 0.1264, 0.9343], ["Cl", "2i", 0.2919, 0.4316, 0.6804], ["Cl", "2i", 0.3929, 0.7381, 0.4496]], "relaxed_in": "r²SCAN+rVV10", "starting_structure": "a measured one from the Crystallography Open Database"}, "ground_state": {"method": "r²SCAN+rVV10", "program": "dft", "energy_above_hull_meV_per_atom": 344, "magnetic_order": "none"}, "notes_on_the_results": {"notes": ["The plasma frequency is 1.74 eV along a, 0.35 at 5° from the normal to the ac plane and 0.05 normal to the ab plane, with a root mean square of 1.02. On their own k-mesh, these sums have 0.093 states per eV and atom at the Fermi level.", "The resistivity times λ is 41.4 × 10⁻¹⁶ Ω m² along a, 784 at 5° from the normal to the ac plane and 33000 normal to the ab plane, with a harmonic mean of 118. A product of over 999 isn't given as a value, since it is only rough, and the k-mesh's noise can make it far too low.", "A plasma frequency under 0.2 eV may be mostly the k-mesh's noise.", "Its free electrons move almost only along one direction. Such a metal often opens a gap by a Peierls distortion, which needs a larger cell or less symmetry than the relaxation allows.", "The remaining notes are on the crystal's structure and ground state.", "Its volume ends 5% smaller than in the measured structure from which it began. The calculation leaves out thermal and zero-point expansion.", "The ground state's Fermi level lies about 0.6 eV below a gap of about 1.1 eV, with 2 holes between them for every 54 atoms."]}, "run_times": {"this_property": ["r²SCAN+rVV10 single point with band energies, 11 runs (54 atoms, 84 k-points): from 26 s (bands at 62 k-points) to 9.3 min (bands at 1,249 k-points) on 16 vCPUs, summing to 33 min.", "BoltzTraP2, band interpolation and Boltzmann transport, 4 runs (54 atoms, 3 bands): from 2 s (62 irreducible k-points) to 7 s (1,262 irreducible k-points) on 4 vCPUs (AMD EPYC), summing to 15 s.", "BoltzTraP2, band interpolation and Boltzmann transport (54 atoms, 3 bands, 3,748 irreducible k-points): 28 s on 32 vCPUs (AMD EPYC).", "Together these used 9.0 vCPU-hours."]}}